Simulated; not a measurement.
{"film": "amorphous In–Ga–Zn oxide (In:Ga:Zn = 1:2:1)", "defect": "one H in an oxygen vacancy", "method": "Plane-wave PAW DFT in VASP 6.6.1, with the potentials In_d, Ga_d_GW, Zn, O and H, at 450 eV, in a periodic amorphous cell of about 72 metal atoms, made self-consistent at the one k-point (¼, ¼, ¼). Each run begins with a rough one in PBEsol, which in a charged cell gives a BRMIX warning, as it starts from neutral atoms. Every run is a single point at a structure that r²SCAN relaxed in our DFT code, in a cell that a learned potential had quenched. A defect's structure is a minimum from a search about one site. It needn't be the lowest there, nor its charge the stable one. The cell has one defect for about 100 O, and a uniform background cancels any charge. Its O are matched to the perfect film's by the least movement, which also names any vacant site, and a distance from the defect is from the nearest of that site and its H. r²SCAN and LAK are meta-GGAs, and HSE06 is a screened hybrid. A quadrupole coupling, as NMR sees it, is C_Q = eQV_zz/h, where V_zz is the largest principal value in size of the electric field gradient at the nucleus, with the atoms at rest and no spin. η is that tensor's asymmetry, from 0 to 1, and near 1 the sign of C_Q means little. Q is 2.85783 for ²H, −25.58 for ¹⁷O, 772 for ¹¹⁵In, 107 for ⁷¹Ga and 122 for ⁶⁷Zn, in mb (Pyykkö, Mol. Phys. 116, 1328, 2018), the last good to 8%. The cores are frozen, so their polarisation is left out. The atoms described are any H, any hydroxyl's O, the nearest metal to any H on metal and, where electrons are trapped, the nearby metal or pair of metals whose spheres gain most s electrons in r²SCAN. Beside an H, those must also match the metals that hold the electrons in our DFT code. If that leaves no O or no metal, the most changed one is added, which is that within 4 Å whose 1s level the defect moves most, up or down. In, Ga and Zn count as bonded to O within 2.65, 2.35 and 2.5 Å, and to H within 2.45, 2.2 and 2.25, and H to O within 1.3.", "film's_making": "The film is modelled by 8 cubic, periodic and stoichiometric cells of 171 atoms, with no surface and no hydrogen of their own. A learned potential cooled each from a melt, at 10 K/ps from 1,900 to 700 K, at no pressure. r²SCAN relaxed the cells to zero pressure, though a cube keeps a shear stress of about 1 GPa, and aged them: it put a vacancy (neutral, and +2) or a proton at each O, or a hydride beside each metal atom, relaxed, undid that and relaxed again, and kept any form that was over 0.04 eV lower with no O–O or metal–metal bond. A wider search can still find lower ones. A sputtered or ALD film isn't made so, and its structure may differ.", "known_errors": "Against PySCF's r²SCAN with all electrons in 11 small molecules, the gradients at In, Ga and Zn were on average 10 to 12% too small with the usual potentials, and 2 to 4% with semicore ones, which free the next s and p shells. With either they were about 4% too small at O, and 3% too large at H. In four cells of amorphous InGaZnO₄, semicore potentials raised In's by 10%, Ga's by 9% and Zn's by 4%. No value here is corrected for that. In five defects' cells with the usual potentials, a cutoff of 600 eV or four k-points moved an element's in r²SCAN by under 1% on average. No larger cell was tried, and no second code has repeated a film.", "lab_check": "Against seven measured couplings of Zn, Ga and O in crystalline oxides and hydroxides, r²SCAN's median miss was 20%, which misses our bar of 15%, LAK's 20% and HSE06's 18%. r²SCAN's were 20 to 26% too small at three Ga, 43% at the one Zn, and up to 17% too large at three O. With semicore potentials, which we tried afterwards, its median miss was 18%. We found none at In or H, or in a film.", "series": "Quadrupole couplings: single H atoms in oxygen vacancies in amorphous In–Ga–Zn oxide (In:Ga:Zn = 1:2:1)", "cell": {"name": "cell 5, site 157", "atoms_with_no_defect": "In18 Ga36 Zn18 O99", "side_Å": 13.03, "film's_density_g/cm³": 5.66}, "charge": "+1", "hydrogen_is": "H on metal", "metals_about_the_vacant_site_in_the_perfect_film": "In2GaZn", "atoms_within_4_Å_of_the_defect_or_described_below,_by_their_numbers_in_this_cell,_xyz_in_Å": "the vacant site: 0.02 -0.25 -0.42; H 170: 0.00 0.00 0.00; Zn 68: -1.16 1.26 -0.05; In 2: 1.14 -0.03 1.61; In 13: 0.65 -2.36 -0.84; Ga 33: -0.32 0.22 -2.87; O 103: -0.11 -1.59 -2.71; O 132: -1.55 1.27 -1.94; O 166: 1.32 1.04 -2.43; O 147: 1.24 -2.16 1.26; O 165: -2.61 0.42 0.90; O 154: 2.78 0.75 0.58; O 149: 2.63 -1.75 -1.07; O 74: 0.77 1.96 2.29; O 134: -0.37 -0.73 3.03; O 145: -0.78 3.10 0.44; In 7: 3.12 0.23 -1.38; O 168: -1.31 -3.21 -1.00; Ga 19: -2.13 -0.32 2.54; O 161: -2.13 -2.33 1.63; Ga 28: -2.83 -2.71 -0.08; Zn 58: 1.08 3.46 1.10; O 87: -3.65 -1.38 -1.06", "nuclei": [{"nucleus": "²H of atom 170", "is": "an H on metal", "neighbours_(and_how_many_O_each_metal_has)": "Zn at 1.71 Å (3 O), In at 1.97 Å (5 O); nearest O at 2.79 and 2.79 Å", "C_Q_MHz": {"r²SCAN": 0.041, "LAK": 0.042, "HSE06": 0.042}, "η": {"r²SCAN": 0.8, "LAK": 0.8, "HSE06": 0.81}}, {"nucleus": "¹⁷O of atom 132", "is": "the most changed O within 4 Å", "neighbours_(and_how_many_O_each_metal_has)": "Ga at 1.85 Å (4 O), Ga at 1.87 Å (4 O), Zn at 1.92 Å (3 O)", "from_the_defect_Å": 2.66, "in_the_perfect_film": "Ga at 1.83 Å (4 O), Ga at 1.90 Å (5 O), Zn at 1.92 Å (4 O)", "moved_from_there_Å": 0.08, "in_the_perfect_film_in_r²SCAN": {"C_Q_MHz": -4.2, "η": 0.83}, "C_Q_MHz": {"r²SCAN": 4.54, "LAK": 4.21, "HSE06": 4.73}, "η": {"r²SCAN": 0.78, "LAK": 0.83, "HSE06": 0.77}}, {"nucleus": "⁶⁷Zn of atom 68", "is": "the nearest metal to an H on metal", "neighbours": "O at 1.92, 1.93 and 1.95 Å; H at 1.71 Å; nearest metal Ga at 3.12 Å", "from_the_defect_Å": 1.71, "in_the_perfect_film": "O at 1.92, 1.93, 1.96 and 1.99 Å; nearest metal Ga at 2.90 Å", "moved_from_there_Å": 0.09, "in_the_perfect_film_in_r²SCAN": {"C_Q_MHz": 17.3, "η": 0.28}, "C_Q_MHz": {"r²SCAN": 13.5, "LAK": 13.6, "HSE06": 13.3}, "η": {"r²SCAN": 0.61, "LAK": 0.6, "HSE06": 0.63}}], "other_atoms_within_4_Å": {"columns": "the atom (and its neighbours), its distance from the defect in Å, C_Q in MHz in the perfect film in r²SCAN, the same here in r²SCAN, LAK and HSE06, and η here in r²SCAN", "rows": ["In 2 (5 O and 1 H, was 6 O) 1.97 238 163 160 170 0.64", "In 13 (5 O, was 6 O) 2.24 177 273 269 289 0.53", "Ga 33 (4 O, was 5 O) 2.51 8.9 12.6 12.5 13.2 0.45", "O 103 (InGa2, was InGa2Zn) 2.66 2.36 4.11 3.82 4.29 0.67", "O 166 (InGa2) 2.72 5.72 5.76 5.30 6.04 0.50", "O 147 (In4) 2.79 -2.35 -1.68 -1.63 -1.72 0.03", "O 165 (Ga2Zn) 2.80 6.20 6.34 6.00 6.50 0.42", "O 154 (In2Zn) 2.93 4.61 4.74 4.34 5.02 0.26", "O 149 (In3) 3.09 4.59 5.14 4.80 5.35 0.53", "O 74 (InGaZn) 3.10 2.82 2.63 2.49 2.76 0.18", "O 134 (In3Ga, was In2Ga) 3.14 2.73 -2.44 -2.34 -2.51 0.96", "O 145 (InZn3) 3.23 -2.43 -2.25 2.11 -2.42 0.91", "In 7 (5 O) 3.29 94 -107 -105 -114 0.43", "O 168 (InGa2Zn) 3.29 -2.35 -2.35 -2.18 -2.51 0.61", "Ga 19 (5 O) 3.34 16.3 13.1 13.5 13.7 0.57", "O 161 (In2Ga2) 3.55 2.47 2.10 1.90 2.27 0.78", "Ga 28 (4 O) 3.78 17.0 13.6 13.4 14.1 0.57", "Zn 58 (4 O) 3.78 16.5 15.3 15.5 15.6 0.88", "O 87 (Ga2Zn) 3.89 4.95 4.96 4.50 5.19 0.36"]}, "run_times": ["r²SCAN ground state, with core levels and field gradients, in VASP, 2 runs (171 atoms): 551 to 837 s each on 16 vCPUs (AMD EPYC).", "LAK ground state, with core levels and field gradients, in VASP (171 atoms): 846 s on 16 vCPUs (Intel Xeon).", "HSE06 ground state, with core levels and field gradients, in VASP (171 atoms): 3,610 s on 16 vCPUs (Intel Xeon)."]}